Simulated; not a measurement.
{"formula": "Sc2TiGaC", "space_group": "P4/mmm", "property": "relaxed structure and formation energy", "method": {"name": "r²SCAN", "program": "dft", "known_error": "On alloys and other crystals with few anions or none in our tests, it missed measured formation enthalpies by 0.05 eV per atom and volumes by 1.5% on average. Its competing phases and elements may have used any of our builds. Put on one zero, their energies agreed within 0.13 meV per atom in nine of ten, but about one magnetic run in fifty ended in another state."}, "notes": ["A learned potential took the relaxation's first steps, and DFT finished it. No distortion of lower symmetry was looked for, except any that an order of spins or orbitals brings, so the crystal may be unstable against one.", "The hull is built from a list of measured and predicted phases of these elements, in the same method. Most of those were relaxed by a learned potential and then loosely by DFT, which in a few left the potential's cell as it was.", "In our tests the cohesive energies of 22 transition metals missed by 0.4 eV per atom on average, and a compound carries its elements' errors in proportion.", "The states at the Fermi level are averaged over about 0.1 eV.", "Our list of phases has no other structure of this formula, so none was compared."], "values": {"formation_energy_eV_per_atom": -0.726, "energy_above_hull_meV_per_atom": 52, "cohesive_energy_eV_per_atom": 5.36, "band_gap_eV": 0.0, "states_at_fermi_level_per_eV_per_atom": 0.45, "unenhanced_sommerfeld_coefficient_mJ_per_K2_per_mol_of_atoms": 1.06, "density_g_per_cm3": 4.41, "volume_Å3_per_atom": 16.52, "magnetic_order": "none", "dimensions_of_bonding": 3, "is_polar": false, "nearest_neighbours_Å": {"Ti–C": 2.1, "Sc–C": 2.22, "Sc–Ga": 3.06}, "neighbours": {"Sc": "2 C at 2.22 Å (180° apart), 4 Ti at 3.06 Å, 4 Ga at 3.06 Å and 4 Sc at 3.13 Å", "Ti": "2 C at 2.10 Å (180° apart), 8 Sc at 3.06 Å and 4 Ga at 3.13 Å", "Ga": "8 Sc at 3.06 Å and 4 Ti at 3.13 Å [cuboctahedron]", "C": "2 Ti at 2.10 Å and 4 Sc at 2.22 Å [CTi₂Sc₄ octahedron]"}, "lowest_mixture_of_other_formulas": [{"formula": "Ti3C2", "space_group": "Fddd", "share_of_atoms": 0.333, "formation_energy_eV_per_atom": -0.903, "structure_is_from": "Alexandria"}, {"formula": "Sc3Ga2", "space_group": "I4/mcm", "share_of_atoms": 0.333, "formation_energy_eV_per_atom": -0.643, "structure_is_from": "the Materials Project"}, {"formula": "Sc3GaC", "space_group": "Pm-3m", "share_of_atoms": 0.333, "formation_energy_eV_per_atom": -0.786, "structure_is_from": "the Materials Project"}], "energy_above_that_mixture_meV_per_atom": 52}, "structure": {"cell": {"a": 4.432, "c": 4.206}, "sites": [["Sc", "2e", 0, 0.5, 0.5], ["Ti", "1a", 0, 0, 0], ["Ga", "1c", 0.5, 0.5, 0], ["C", "1b", 0, 0, 0.5]], "relaxed_in": "r²SCAN", "before_relaxation": {"source": "a calculated one from the Alexandria database", "space_group": "P4/mmm", "cell": {"a": 4.447, "c": 4.227}, "sites": [["Sc", "2e", 0, 0.5, 0.5], ["Ti", "1a", 0, 0, 0], ["Ga", "1c", 0.5, 0.5, 0], ["C", "1b", 0, 0, 0.5]]}}, "notes_on_the_results": {"notes": ["The formation energy is relative to hcp Sc (ferromagnetic in r²SCAN, unlike the real metal; the moments lower that metal by about 40 meV per Sc atom), ω-Ti (lower in r²SCAN than its usual form), α-Ga and graphite.", "No lower state came from starting with parallel or opposed spins. The first, coarse run had moments, which died in the relaxation."]}, "run_times": {"relaxation_and_ground_state": ["The learned potential PET-MAD, first guess at the structure, which DFT may not use (5 atoms): 10 s on 4 vCPUs (Intel Xeon).", "r²SCAN single point, 11 runs: from 6 s (5 atoms, 108 k-points, spin-polarised) to 20 s (10 atoms, 192 k-points, spin-polarised, light settings) on 4 vCPUs (AMD EPYC), summing to 2.3 min.", "r²SCAN relaxation, 2 runs (5 atoms, 432 k-points, spin-polarised, 4 steps): 14 s each on 4 vCPUs (AMD EPYC).", "r²SCAN single point with band energies (5 atoms, 588 k-points, bands at 249 k-points): 12 s on 4 vCPUs (AMD EPYC).", "Together these used 12 vCPU-minutes."]}}